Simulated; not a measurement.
{"series": "Permittivity and gap: perovskite SrTiO₃ with 2 M for Ti and 1 Sr vacancy in 4 formula units, in the lowest arrangement found, stress-free", "what_changes": "M", "about": "These values are gathered from the members' own records, and the series may have further members that aren't given here. A pair of members is compared in the methods that have both. The methods disagree on it if two put it in opposite orders, each by more than any stated margin, and it's otherwise too close to tell if one is within that margin. Signs are counted likewise. A percentage is null where the mean size is within the margin. Agreement between methods doesn't show that they're right.", "quantities": [{"quantity": "1000 over the mean static permittivity", "methods_and_checks": ["DFT in VASP at 0 K, in small ordered cells, from structures that the learned potential PET-MAD proposed. Each functional has its own relaxations. A ferroelectric cell's permittivity is that of one frozen domain. So a dopant or strain that makes it more polar can lower it here, and yet raise it at room temperature, by bringing the Curie point nearer. No such permittivity has a check against measurements. Of the checks against measurements that bear on such cells, r²SCAN+rVV10 passed 2 and missed 3, as the members' records say. It missed the check of changes with doping and alloying. A doped cell is one arrangement in one shape of cell, either of which can decide the sign of a change. Undoped SrTiO₃ is slightly ferroelectric here in r²SCAN+rVV10 and PBEsol, but not in the LDA, so a change that undoes this can raise its permittivity. The real crystal isn't polar even when cold, because of its ions' quantum motion, which is left out here."], "members": [{"member": "Nb", "note": "By formal charges, its ions' shifts give a polarisation in µC/cm² of 13.6 in r²SCAN+rVV10, 15 in PBEsol and 10.1 in the LDA. Its own record lists a doubt.", "r²SCAN+rVV10": 3.5, "PBEsol": 3.2, "LDA": 3.5}, {"member": "Ta", "note": "By formal charges, its ions' shifts give a polarisation in µC/cm² of 3.8 in r²SCAN+rVV10, 5.8 in PBEsol and 4 in the LDA. Its own record lists a doubt."}]}, {"quantity": "the permittivity between fields of ±1 MV/cm along the most polarisable axis", "methods_and_checks": ["DFT in VASP at 0 K, in small ordered cells, from structures that the learned potential PET-MAD proposed. Each functional has its own relaxations. Of the checks against measurements that bear on such cells, r²SCAN+rVV10 passed none and missed 1, as the members' records say. A doped cell is one arrangement in one shape of cell, either of which can decide the sign of a change."], "members": [{"member": "Nb", "note": "Its own record lists a doubt.", "r²SCAN+rVV10": 207.0, "PBEsol": 211.0, "LDA": 199.0}, {"member": "Ta", "note": "Its own record lists a doubt."}]}, {"quantity": "the gap, in eV", "methods_and_checks": ["DFT in VASP at 0 K, in small ordered cells, from structures that the learned potential PET-MAD proposed. Each functional has its own relaxations, but for the hybrids and any G₀W₀, which are on the r²SCAN+rVV10 structures. Of the checks against measurements that bear on such cells, HSE06 passed 1 and missed none, as the members' records say. A doped cell is one arrangement in one shape of cell, either of which can decide the sign of a change."], "members": [{"member": "Nb", "note": "Its own record lists a doubt.", "r²SCAN+rVV10": 2.42, "PBEsol": 2.02, "LDA": 2.01, "HSE06": 3.48, "dielectric-dependent hybrid": 3.5}, {"member": "Ta", "note": "Its own record lists a doubt.", "r²SCAN+rVV10": 2.49, "PBEsol": 2.13, "LDA": 2.13, "HSE06": 3.57, "dielectric-dependent hybrid": 3.61}], "agreement": {"margin": 0.02, "all methods": {"on_each_member's_sign": {"agree": 2, "disagree": 0}, "on_each_pair's_order": {"agree": 1, "disagree": 0}}, "PBEsol against r²SCAN+rVV10": {"on_each_member's_sign": {"agree": 2, "disagree": 0}, "on_each_pair's_order": {"agree": 1, "disagree": 0}, "mean_difference": -0.38, "mean_absolute_difference_as_percent_of_the_mean_size": 15.5, "mean_absolute_difference_in_changes_between_members_as_percent_of_their_mean_size": 57.1}, "LDA against r²SCAN+rVV10": {"on_each_member's_sign": {"agree": 2, "disagree": 0}, "on_each_pair's_order": {"agree": 1, "disagree": 0}, "mean_difference": -0.385, "mean_absolute_difference_as_percent_of_the_mean_size": 15.7, "mean_absolute_difference_in_changes_between_members_as_percent_of_their_mean_size": 71.4}, "HSE06 against r²SCAN+rVV10": {"on_each_member's_sign": {"agree": 2, "disagree": 0}, "on_each_pair's_order": {"agree": 1, "disagree": 0}, "mean_difference": 1.07, "mean_absolute_difference_as_percent_of_the_mean_size": 43.6, "mean_absolute_difference_in_changes_between_members_as_percent_of_their_mean_size": 28.6}, "dielectric-dependent hybrid against r²SCAN+rVV10": {"on_each_member's_sign": {"agree": 2, "disagree": 0}, "on_each_pair's_order": {"agree": 1, "disagree": 0}, "mean_difference": 1.1, "mean_absolute_difference_as_percent_of_the_mean_size": 44.8, "mean_absolute_difference_in_changes_between_members_as_percent_of_their_mean_size": 57.1}}}]}